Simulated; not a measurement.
{"formula": "Cu2SnTe3", "space_group": "Imm2", "property": "Seebeck coefficient against doping and temperature", "of": {"carriers": "electrons"}, "method": {"name": "Boltzmann equation at a constant relaxation time, on HSE06's bands with spin–orbit coupling, as our own script fitted them to its levels and r²SCAN's", "program": "The DFT code and BoltzTraP2 26.3.1", "known_error": "In our tests on five undoped semimetals at 300 K, it had the wrong sign in two, and missed the measured coefficients by 8 to 79 μV/K, while it gave another, Fe₂VAl, a false gap of about 1 eV. In later tests with the DFT code on ScAs and WSi₂, whose bands overlap by over 1 eV, it had the right signs, and missed their small coefficients by up to 7 μV/K. Our only test on a doped crystal whose bands overlap by over 0.1 eV in r²SCAN was Cu₃SbSe₄, which is really a semiconductor, and there it missed measured coefficients by up to 370 μV/K."}, "notes": ["BoltzTraP2 interpolated the bands from 485 k-points that symmetry leaves distinct, and misses further points near the edges by about 1 meV.", "Each mass is that of one parabolic band with as many electrons and the same conductivity or Seebeck coefficient. Those are of the electrons alone, and count the undoped crystal's own among them.", "The values without an axis are for grains of all orientations side by side.", "While one sign of carrier conducts, the coefficient depends on how the relaxation time changes with energy, and not on its length. The second set of values has scattering in proportion to the density of states, which in doped crystals missed measurements by more, nearly always falling short, and sometimes had the wrong sign. Among undoped semimetals it had the measured sign in CoSi, NbP, NbAs, TaAs and ScAs, but on r²SCAN's bands not in Fe₂VAl.", "Doping only moves the Fermi level in the static crystal's bands, which is crude at 10²¹ per cm³. Phonon drag and polarons are left out, and whether the crystal can be so doped or so heated isn't calculated.", "The remaining notes are on the crystal's structure and ground state.", "r²SCAN+rVV10 puts Cu's and Ag's filled d levels too high, so such a compound's gap is typically 0.6 to 1.1 eV too narrow, and can close."], "caution": "Some of these results are doubtful; see the notes after them.", "values": {"net_doping_per_cm3": [1e+18, 1e+19, 1e+20, 1e+21], "seebeck_coefficient_microvolt_per_K": {"300 K": [-28, -58, -52, -34], "600 K": [-32, -55, -96, -60], "900 K": [-30, -46, -116, -80]}, "seebeck_coefficient_with_scattering_by_density_of_states_microvolt_per_K": {"300 K": [-46, -57, -17, 20], "600 K": [-51, -56, -36, 30], "900 K": [-48, -50, -44, 31]}, "seebeck_coefficient_by_axis_microvolt_per_K": {"a": {"300 K": [-26, -60, -55, -31], "600 K": [-36, -60, -102, -56], "900 K": [-40, -55, -124, -76]}, "b": {"300 K": [-64, -81, -48, -42], "600 K": [-61, -79, -90, -72], "900 K": [-56, -69, -116, -92]}, "c": {"300 K": [-4, -38, -51, -31], "600 K": [-4, -28, -91, -56], "900 K": [3, -13, -102, -76]}}, "conductivity_over_relaxation_time_1e18_per_ohm_m_s": {"300 K": [2.3, 2.6, 11, 61], "600 K": [4.1, 4.3, 11, 59], "900 K": [6.7, 6.8, 11, 54]}, "conductivity_over_relaxation_time_by_axis_1e18_per_ohm_m_s": {"a": {"300 K": [2.9, 3.3, 15, 94], "600 K": [5.5, 5.8, 15, 89], "900 K": [9.2, 9.4, 16, 82]}, "b": {"300 K": [1.6, 1.9, 8.4, 43], "600 K": [2.9, 3.1, 8.0, 42], "900 K": [4.6, 4.8, 8.1, 40]}, "c": {"300 K": [2.2, 2.4, 8.8, 47], "600 K": [3.9, 4.0, 8.7, 45], "900 K": [6.2, 6.3, 9.1, 42]}}, "undoped_seebeck_coefficient_microvolt_per_K": {"300 K": -24, "600 K": -29, "900 K": -29}, "undoped_seebeck_coefficient_with_scattering_by_density_of_states_microvolt_per_K": {"300 K": -44, "600 K": -51, "900 K": -47}, "undoped_seebeck_coefficient_by_axis_microvolt_per_K": {"a": {"300 K": -22, "600 K": -33, "900 K": -38}, "b": {"300 K": -61, "600 K": -58, "900 K": -54}, "c": {"300 K": 0, "600 K": -1, "900 K": 5}}, "undoped_conductivity_over_relaxation_time_1e18_per_ohm_m_s": {"300 K": 2.2, "600 K": 4.1, "900 K": 6.7}, "undoped_conductivity_over_relaxation_time_by_axis_1e18_per_ohm_m_s": {"a": {"300 K": 2.9, "600 K": 5.5, "900 K": 9.2}, "b": {"300 K": 1.5, "600 K": 2.9, "900 K": 4.6}, "c": {"300 K": 2.2, "600 K": 3.9, "900 K": 6.2}}, "undoped_carriers_of_each_sign_per_cm3": {"300 K": 1e+19, "600 K": 2.1e+19, "900 K": 3.9e+19}, "fermi_level_above_the_conduction_band_bottom_eV": {"300 K": [0.04, 0.06, 0.22, 0.58], "600 K": [0.05, 0.07, 0.2, 0.56], "900 K": [0.06, 0.07, 0.18, 0.53]}, "conductivity_mass_in_electron_masses": {"300 K": [0.21, 0.21, 0.26, 0.46], "600 K": [0.24, 0.24, 0.27, 0.48], "900 K": [0.27, 0.27, 0.3, 0.52]}, "seebeck_mass_in_electron_masses": {"300 K": [0.29, 0.3, 0.38, 1.1], "600 K": [0.33, 0.34, 0.4, 1.0], "900 K": [0.4, 0.4, 0.45, 0.93]}, "highest_power_factor_over_relaxation_time_1e10_W_per_m_K2_s": {"300 K": 6.9, "600 K": 21, "900 K": 35}, "doping_at_that_power_factor_per_cm3": {"300 K": 1e+21, "600 K": 1e+21, "900 K": 1e+21}, "seebeck_coefficient_at_that_power_factor_microvolt_per_K": {"300 K": -34, "600 K": -60, "900 K": -80}, "with_a_coefficient_of_at_least_100_microvolt_per_K": {"highest_power_factor_over_relaxation_time_1e10_W_per_m_K2_s": {"600 K": 8.8, "900 K": 28}, "doping_at_that_power_factor_per_cm3": {"600 K": 8e+19, "900 K": 4e+20}, "seebeck_coefficient_at_that_power_factor_microvolt_per_K": {"600 K": -100, "900 K": -100}}, "overlap_of_these_bands_eV": 0.08}, "structure": {"cell": {"a": 4.337, "b": 12.916, "c": 6.045}, "sites": [["Cu", "4d", 0, 0.3297, 0], ["Sn", "2a", 0, 0, 0.0269], ["Te", "2b", 0, 0.5, 0.2202], ["Te", "4d", 0, 0.1801, 0.2776]], "relaxed_in": "r²SCAN+rVV10", "starting_structure": "a calculated one from the Materials Project"}, "ground_state": {"method": "r²SCAN+rVV10", "program": "dft", "energy_above_hull_meV_per_atom": 18, "magnetic_order": "none"}, "notes_on_the_results": {"notes": ["The bands are r²SCAN's, corrected by a fit to HSE06's own levels at 65 k-points. Near the edges the fit misses a point that is left out of it by about 21 meV, on average.", "The bands have an overlap of 0.08 eV, against an overlap of 0.40 eV in r²SCAN with spin–orbit coupling. A narrow gap or an overlap can change much with the method, and these results with it. HSE06 was made self-consistent on a thin k-mesh, which can widen a narrow gap by about 0.05 eV.", "Within 0.3 eV of their bottom, the conduction bands have minima at a point near k = (0, 0.96, 0.33) (2 valleys) and at Γ (one valley, 0.23 eV higher). Here k is in the reciprocal axes of the conventional cell. Near the conduction band's bottom the fit misses one of HSE06's own levels by 39 meV, so a valley there may be only the fit's, and the electrons' masses and coefficients may be well off. Valleys with a barrier of under 15 meV between them count as one.", "If the real crystal has a gap, even HSE06 may leave it too narrow or closed, since the structure was relaxed without one, which can move the bonds that set it.", "The undoped crystal's own electrons and holes change the coefficient by 10 μV/K or more up to 10¹⁹ per cm³ at 300 K, up to 10¹⁹ at 600 K and up to 10²⁰ at 900 K, and the second set's often at heavier doping and lower temperature too. Those values hang on the overlap, and on giving electrons and holes the same relaxation time.", "The undoped values hang on the overlap, and the coefficient above all on the assumption that electrons and holes have the same relaxation time.", "The highest power factor is sought among the dopings of 10¹⁷ to 10²¹ per cm³ that give the coefficient the carriers' own sign, and leave the Fermi level within 0.5 eV of the overlap. At 300, 600 and 900 K it is still rising at one of those limits. At 300, 600 and 900 K its coefficient is under 100 μV/K in size, so the carriers' own conduction of heat would leave a poor thermoelectric."]}, "run_times": {"this_property": ["r²SCAN single point, 2 runs (6 atoms): 8 s (72 k-points) and 30 s (540 k-points) on 4 vCPUs (AMD EPYC).", "r²SCAN single point with band energies, 2 runs (6 atoms, 243 k-points): 28 s (bands at 220 k-points) and 31 s (bands at 712 k-points) on 16 vCPUs.", "r²SCAN single point with band energies (6 atoms, 243 k-points, bands at 15 k-points): 13 s on 4 vCPUs (AMD EPYC).", "r²SCAN+SOC single point with band energies, 11 runs (6 atoms, 320 k-points): from 39 s (bands at 8 k-points) to 96 s (bands at 127 k-points) on 16 vCPUs (AMD EPYC), summing to 12 min.", "Gaussian-process model of a hybrid's correction to the bands, 5 runs: 2 to 3 s each on 4 vCPUs (AMD EPYC), summing to 11 s.", "HSE06+SOC single point with band energies, 4 runs (6 atoms, 32 k-points, light settings): from 4.5 min (bands at 12 k-points) to 7.8 min (bands at 18 k-points) on 16 vCPUs (AMD EPYC), summing to 23 min.", "BoltzTraP2, band interpolation and Boltzmann transport (6 atoms, 8 bands, 485 irreducible k-points): 22 s on 4 vCPUs (AMD EPYC).", "BoltzTraP2, band interpolation and search for valleys (6 atoms, 8 bands, 485 irreducible k-points): 20 s on 4 vCPUs (AMD EPYC).", "Together these used 9.7 vCPU-hours."]}}